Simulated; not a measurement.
{"formula": "Y4C5", "space_group": "Pbam", "property": "dilute substitutional solute", "of": {"solute": "Si"}, "method": {"name": "r²SCAN supercell, relaxed in a fixed cell and corrected for its strain", "program": "dft", "known_error": "In pure non-magnetic metals, plain r²SCAN missed 22 measured heats of solution by 0.13 eV on average and up to 0.5, 32 changes of volume by 0.6 Å³ and up to 3.8, with transition metals' the worst, and 18 bindings with a vacancy by 0.07 eV and up to 0.2, and all three heats at saturation were 0.3 to 0.7 eV too high; no compound was checked."}, "notes": ["One atom of Si took the place of one of C or Y in a supercell of 72 atoms that repeats every 9.9 Å, and the atoms were relaxed in the fixed cell. Each of five unlike sites was calculated.", "An element's sites are numbered in the order in which the structure lists them."], "caution": "Some of these results are doubtful; see the notes after them.", "values": {"replaces": "C", "site": ["C", "4h", 0.0992, 0.656, 0.5], "heat_of_solution_from_its_element_eV": 0.07, "chemical_potential_of_the_replaced_atom_for_that_heat_from_its_element_eV": -0.58, "heat_of_solution_at_saturation_eV": 1.65, "change_of_volume_Å3_per_solute_atom": 11.9}, "structure": {"cell": {"a": 6.592, "b": 11.963, "c": 3.673}, "sites": [["Y", "4g", 0.1067, 0.1957, 0], ["Y", "4h", 0.2434, 0.9574, 0.5], ["C", "2a", 0, 0, 0], ["C", "4h", 0.0992, 0.656, 0.5], ["C", "4h", 0.1387, 0.7645, 0.5]], "relaxed_in": "r²SCAN", "starting_structure": "a calculated one from the Materials Project"}, "ground_state": {"method": "r²SCAN", "program": "dft", "energy_above_hull_meV_per_atom": 0, "magnetic_order": "none"}, "notes_on_the_results": {"notes": ["Its heat of solution on C2 is 0.07 eV, counted from Si (space group Fd-3m). That is for the growth of the host that favours the solute most, with a chemical potential, counted from the element at 0 K, of −0.58 eV for C, in equilibrium with solid Y₃C₄ from the Materials Project and solid Y₂C from the Materials Project. The heat would be 0.13 eV on C1, 1.73 eV on C3, 2.22 eV on Y2 and 2.91 eV on Y1, in the growth that favours each. At saturation the heat on C2 is 1.65 eV, with chemical potentials, counted from the elements at 0 K, of −1.57 eV for Si and −0.58 eV for C, in equilibrium with solid Y₃C₄ from the Materials Project, solid Y₂C from the Materials Project and solid Y₁₅Si₉C (structure by analogy). That heat depends on how stable solid Y₁₅Si₉C really is, for which only a predicted structure was used. The higher the heat at saturation, the less dissolves.", "With the Si on C2, relaxing moves the nearest atom, C, by 0.19 Å outwards. The Si ends 0.35 Å off the site, and as nearest neighbours has 1 C at 1.77 Å. By the cell's stress and the host's bulk modulus, each atom of Si would swell the crystal by 11.9 Å³, or 74% of a mean atom's volume. For the fixed cell's strain, 0.03 eV has been taken off its energy there. For a large misfit, larger cells changed the heats by up to 0.2 eV in our three tests, and may change them by more. The solute is set against the supercell relaxed without it, which lies 0.15 eV under the undistorted crystal. This state has no moments, and no run started with one on the solute.", "On C1 the Si would change the volume by +12.5 Å³, and has 6 Y at 2.65 to 2.74 Å. On C3 it would change the volume by +16.0 Å³, and has 1 C at 1.73 Å. On Y2 it would change the volume by −5.8 Å³, ends 0.82 Å off the site, and has 3 C at 1.84 to 1.91 Å. On Y1 it would change the volume by −4.9 Å³, ends 0.81 Å off the site, and has 3 C at 1.82 to 1.91 Å.", "No site between the atoms was calculated. Each cell was relaxed again after the Si had been pushed 0.3 Å off its place, so that no symmetry could hold it. That lowered the cell's energy by 0.12 eV for the lone Si on C1, and the results above are for that form. A lower form may still have been missed. Zero-point motion and the entropy of vibrations are left out."]}, "run_times": {"this_property": ["Choice of a supercell: 2 s on 16 vCPUs (AMD EPYC).", "r²SCAN single point, 15 runs: from 12 s (18 atoms, 512 k-points) to 4.3 min (72 atoms, 128 k-points) on 16 vCPUs (AMD EPYC), summing to 36 min.", "r²SCAN relaxation in a fixed cell, 16 runs (72 atoms, 16 k-points): from 44 s (6 steps) to 98 s (10 steps) on 16 vCPUs (AMD EPYC), summing to 18 min.", "Together these used 14 vCPU-hours.", "Its runs, timed or not, include those on the perfect crystal, but not any shared ones behind its elements' energies and its competing phases."]}}